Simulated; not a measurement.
{"formula": "BiO(IO3)", "space_group": "Pca2_1", "property": "relaxed structure and ground state", "method": {"name": "rVV10", "program": "VASP 6.6.1", "in_general": "The crystal is relaxed with density functional theory in VASP, a plane-wave PAW code, using rVV10, a nonlocal van der Waals functional, with spin. DFT starts from a learned potential's guess (PET-MAD or PET-OMat) where that lies near the starting structure, and from the starting structure too where the guess goes far. A few collinear magnetic orders are tried wherever a moment survives, and the relaxation keeps the starting symmetry unless such an order lowers it. All this is at 0 K, for perfectly ordered crystals, without zero-point energy, spin–orbit coupling or a Hubbard U. VASP gives the energies, forces and stresses, and our own optimiser moves the atoms and the cell, with the stress corrected for the finite cutoff.", "caveats": ["Spin–orbit coupling, which is left out, may narrow this gap. In our tests on 266 insulators with bismuth, pooled over methods from PBE and r²SCAN to hybrids and G₀W₀, it took 0.45 eV off the gap in the median, and up to 1.7."]}, "structure": {"cell": {"a": 5.712, "b": 11.162, "c": 5.792}, "sites": [["Bi", "4a", 0.0134, 0.1108, 0], ["I", "4a", 0.0002, 0.3688, 0.4778], ["O", "4a", 0.1214, 0.2203, 0.3843], ["O", "4a", 0.1552, 0.7035, 0.2269], ["O", "4a", 0.2422, -0.0012, 0.7394], ["O", "4a", 0.2473, 0.4371, 0.136]], "relaxed_in": "rVV10", "starting_structure": "a measured one from the Crystallography Open Database", "before_relaxation": {"space_group": "Pca2_1", "cell": {"a": 5.658, "b": 11.039, "c": 5.748}, "sites": [["Bi", "4a", 0.0209, 0.1104, 0], ["I", "4a", 0.0023, 0.3671, 0.4755], ["O", "4a", 0.1206, 0.2196, 0.3801], ["O", "4a", 0.152, 0.7021, 0.2179], ["O", "4a", 0.2336, 0.0032, 0.7279], ["O", "4a", 0.2474, 0.4328, 0.1276]]}}, "values": {"volume_Å3_per_atom": 15.39, "density_g_per_cm3": 7.19, "formation_energy_eV_per_atom": -0.915, "band_gap_eV": 2.21, "least_direct_gap_eV": 2.4, "magnetic_order": "none"}, "measured": ["Measured at an unlisted temperature: a = 5.658 Å, b = 11.039 Å and c = 5.748 Å (Nguyen et al., Journal of the American Chemical Society, 2011; COD 4106584). The relaxed volume is 2.9% larger. In the measured cell, the relaxed fractional coordinates put every atom within 0.08 Å of its measured place."], "notes_on_the_results": {"notes": ["Relaxed BiO(IO₃): space group Pca2_1, 24 atoms in the primitive cell, 15.39 Å³ per atom, 7.19 g/cm³", "Neighbours: Bi has 7 O at 2.33 to 2.78 Å [1 more O at 3.20 Å]. I has 3 O (1 at 1.87 and 2 at 1.88 Å) [IO₃ trigonal pyramid]. O1 has 1 I at 1.88 Å and 2 Bi at 2.51 and 2.61 Å. O2 has 1 I at 1.88 Å and 1 Bi at 2.78 Å (I–O–Bi 126°). O3 has 4 Bi (1 at 2.33, 2 at 2.36 and 1 at 2.48 Å). O4 has 1 I at 1.87 Å. The shortest Bi–Bi distance is 3.78 Å.", "The strongest bonds, judged by their lengths, form layers, and the shortest contact between those is I–O at 2.74 Å.", "Formation energy: −0.915 eV per atom, from rhombohedral Bi (space group R-3m), solid I₂ (space group Cmce) and O₂ molecules.", "Magnetism: no moments survive from a start with parallel spins.", "Band gap (rVV10): 2.21 eV, indirect, from a point near k = (0.39, 0.5, 0) to the zone-boundary point k = (0, 0.5, 0). The least direct gap is 2.40 eV, at the zone-boundary point k = (0, 0.5, 0). Spin–orbit coupling, which is left out, may narrow this gap. In our tests on 266 insulators with bismuth, pooled over methods from PBE and r²SCAN to hybrids and G₀W₀, it took 0.45 eV off the gap in the median, and up to 1.7. Here k is in the reciprocal axes of the conventional cell."]}, "run_times": {"this_calculation": ["VASP, rVV10 single point (24 atoms, 18 k-points, spin-polarised, light settings): 2.2 min on 32 vCPUs (AMD EPYC).", "The learned potential PET-OMat, finite-difference Hessian to precondition DFT's relaxation, 2 runs (24 atoms): 10 to 13 s each on 4 vCPUs (AMD EPYC).", "VASP, rVV10 relaxation, 2 runs (24 atoms): 9.1 min (18 k-points, 6 steps) and 9.1 min (72 k-points, 3 steps) on 32 vCPUs (AMD EPYC).", "VASP, rVV10 single point with band energies (24 atoms, 24 k-points, bands at 122 k-points): 10 min on 32 vCPUs (AMD EPYC).", "Together these used 16 vCPU-hours."]}}